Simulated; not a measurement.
{"formula": "K5PuO5", "space_group": "C2/c", "property": "magnetic ground state among collinear orders", "method": {"name": "r²SCAN+U (U = 1 eV on Pu)", "program": "dft", "known_error": "Our tests don't give its error for the magnetic order of a compound of Np or Pu, and it can choose the wrong order, or give one to a crystal that really has none."}, "notes": ["The moments are spins alone, and a site's is that within a sphere whose radius is about 0.4 of its atom's shortest bond.", "A label such as O1 counts that element's sites, in the structure's order.", "The values with spin–orbit coupling rest on a further run, with no atom moved and the spins started along c. All the others leave it out. A small change in an actinide's spin doesn't show that the coupling matters little.", "The moments on plutonium are the spins alone, without the orbital moment, which opposes the spin and is usually as large or larger. The real moments on plutonium, and their order, may be quite different, or they may vanish."], "caution": "Some of these results are doubtful; see the notes after them.", "structure": {"cell": {"a": 7.225, "b": 10.925, "c": 11.524, "beta": 106.57}, "sites": [["K", "4e", 0, 0.0823, 0.25], ["K", "8f", 0.133, 0.1257, 0.5559], ["K", "8f", 0.1578, 0.3746, 0.082], ["Pu", "4e", 0, 0.6475, 0.25], ["O", "4e", 0, 0.8394, 0.25], ["O", "8f", 0.1424, 0.3634, 0.6181], ["O", "8f", 0.2347, 0.112, 0.115]], "relaxed_in": "r²SCAN+U (U = 1 eV on Pu)", "starting_structure": "a guess, made by putting other elements into another crystal's structure, and relaxing or resizing it with learned potentials"}, "values": {"magnetic_order": "ferromagnetic", "kind_of_order_is_decided_in_this_method": false, "net_moment_μB_per_formula_unit": 3.0, "magnetisation_T": 0.16, "site_moments_μB": {"Pu": 2.75, "O1": -0.05, "O2": [-0.12, -0.14], "O3": -0.07}, "with_spin_orbit": {"sizes_of_spin_moments_μB": {"Pu": 2.57}, "net_spin_moment_μB_per_formula_unit": 2.89}, "without_it_on_the_same_k_points": {"sizes_of_spin_moments_μB": {"Pu": 2.75}, "net_spin_moment_μB_per_formula_unit": 3.0}, "list_of_orders": [{"order": "parallel spins", "energy_meV_per_magnetic_atom": 0}, {"order": "spins opposed in half of the Pu–Pu pairs at 6.28 Å, half at 6.55 Å and none at 6.60 Å", "energy_meV_per_magnetic_atom": 0.0}, {"order": "spins opposed in all of the Pu–Pu pairs at 6.28 Å, all at 6.55 Å and none at 6.60 Å", "energy_meV_per_magnetic_atom": 0.1}, {"order": "spins opposed in half of the Pu–Pu pairs at 6.28 Å, none at 6.55 Å and half at 6.60 Å", "energy_meV_per_magnetic_atom": 0.2}]}, "ground_state": {"method": "r²SCAN+U", "program": "dft", "energy_above_hull_meV_per_atom": 0}, "notes_on_the_results": {"notes": ["By their coarse meshes of k-points, the list's energies can be several meV off.", "The lowest orders that were compared lie within 1 meV per magnetic atom of each other, so in this method the crystal would order only below about 10 K, if at all, unless other pairs of spins couple more strongly.", "The magnetic order is undecided, since the lowest states are too close to rank with confidence. One of them has opposed spins and no net moment, and the values are for another.", "This is the lowest state found from 12 collinear starts. The list's distances and energies, per Pu, are from rougher runs with fewer k-points, on the structure relaxed from parallel spins. With the full k-points, and relaxed only where that promised a gain, the best other state lies 0.1 meV per Pu higher. The gap depends on the order: in r²SCAN+U and on the same k-points, another state, with opposed spins and no net moment, has a gap that is 0.06 eV wider. The list leaves out further states, from +0.2 up.", "An order of the f orbitals shifts atoms by up to 0.01 Å, which is averaged out in the structure that is given.", "The electrons with a U may settle in several states, and this is the lowest that a search found in this cell. The orbitals with a U have less symmetry than the starting structure, and the atoms were free to follow. A run that starts from free atoms' orbitals, with high parallel spins, ends instead in another insulating state. That lies 3 meV per atom above the lowest state that a search of the orbitals finds, with both on a starting guess that a learned potential had relaxed and DFT hadn't."]}}